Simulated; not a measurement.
{"series": "Exchange of OiPr in M(OiPr)4 with H2S, in the gas", "what_changes": "the central atom, M", "about": "These values are gathered from the members' own records, and the series may have further members that aren't given here. A pair of members is compared in the methods that have both. The methods disagree on it if two put it in opposite orders, each by more than any stated margin, and it's otherwise too close to tell if one is within that margin. Signs are counted likewise. A percentage is null where the mean size is within the margin. Agreement between methods doesn't show that they're right.", "quantities": [{"quantity": "the reaction's enthalpy at 298 K, in kJ/mol", "methods_and_checks": ["Single points, in Gaussian bases, on PBE0-D3(BJ) structures, with shared vibrational and spin–orbit terms. CCSD(T) is in a triple-zeta basis, with MP2's correction to quadruple zeta. A member may never have been made. The check that follows covers only the members that are marked as within it. On 30 measured exchange enthalpies (nearly all the mean, per ligand, of replacing all of a centre's halides, methyls or hydrides with HF or water), ωB97M-V is off by a mean of 5 kJ/mol (11%), and passes the marks that were set beforehand."], "members": [{"member": "Ti(OiPr)4", "ωB97M-V": 35.5, "PBE0-D3(BJ)": 29.0, "r²SCAN-D4": 32.7, "ωB97M(2)": 31.7}, {"member": "Zr(OiPr)4", "ωB97M-V": 38.2, "PBE0-D3(BJ)": 30.4, "r²SCAN-D4": 33.3, "ωB97M(2)": 37.1}, {"member": "Hf(OiPr)4", "ωB97M-V": 35.9, "PBE0-D3(BJ)": 28.8, "r²SCAN-D4": 33.0, "ωB97M(2)": 35.4}, {"member": "Si(OiPr)4", "ωB97M-V": 62.0, "PBE0-D3(BJ)": 50.7, "r²SCAN-D4": 58.6, "ωB97M(2)": 60.2, "CCSD(T)": 64.2}, {"member": "Ge(OiPr)4", "ωB97M-V": 2.1, "PBE0-D3(BJ)": -8.4, "r²SCAN-D4": -1.4, "ωB97M(2)": 2.0}, {"member": "Sn(OiPr)4", "ωB97M-V": -26.7, "PBE0-D3(BJ)": -36.9, "r²SCAN-D4": -28.4, "ωB97M(2)": -27.6}], "agreement": {"margin": 4.0, "all methods": {"on_each_member's_sign": {"agree": 5, "disagree": 0, "too_close_to_tell": 1}, "on_each_pair's_order": {"agree": 12, "disagree": 0, "too_close_to_tell": 3}}, "PBE0-D3(BJ) against ωB97M-V": {"on_each_member's_sign": {"agree": 5, "disagree": 0, "too_close_to_tell": 1}, "on_each_pair's_order": {"agree": 12, "disagree": 0, "too_close_to_tell": 3}, "mean_difference": -8.9, "mean_absolute_difference_as_percent_of_the_mean_size": 26.6, "mean_absolute_difference_in_changes_between_members_as_percent_of_their_mean_size": 6.6}, "r²SCAN-D4 against ωB97M-V": {"on_each_member's_sign": {"agree": 5, "disagree": 0, "too_close_to_tell": 1}, "on_each_pair's_order": {"agree": 12, "disagree": 0, "too_close_to_tell": 3}, "mean_difference": -3.2, "mean_absolute_difference_as_percent_of_the_mean_size": 9.6, "mean_absolute_difference_in_changes_between_members_as_percent_of_their_mean_size": 3.4}, "ωB97M(2) against ωB97M-V": {"on_each_member's_sign": {"agree": 5, "disagree": 0, "too_close_to_tell": 1}, "on_each_pair's_order": {"agree": 12, "disagree": 0, "too_close_to_tell": 3}, "mean_difference": -1.37, "mean_absolute_difference_as_percent_of_the_mean_size": 4.1, "mean_absolute_difference_in_changes_between_members_as_percent_of_their_mean_size": 4.1}}}, {"quantity": "the saddle point's enthalpy over the separate reactants at 298 K, in kJ/mol", "methods_and_checks": ["Single points, in Gaussian bases, on PBE0-D3(BJ) structures, with shared vibrational and spin–orbit terms. CCSD(T) is in a triple-zeta basis, with MP2's correction to quadruple zeta. A member may never have been made. The check that follows covers only the members that are marked as within it. A check on 9 measured activation energies (of β-hydride elimination from alkyls of B, Al and Ga, and of the decay of SiH4, Si2H6 and GeH4) missed its marks, as only 5 gave a saddle in PBE0. With ωB97M-V added for such saddles, 9 of the same cases give one, and ωB97M-V is off by a mean of 10 kJ/mol (6.3%), and most on Si2H6, whose saddle lies under its products. Its changes between like molecules are 83% off, and too few are clear for a verdict. Any complex of the two reactants isn't calculated here. Where a Lewis acid meets a base such as NH3 or H2O, the barrier from their complex can be higher by 100 kJ/mol or more."], "members": [{"member": "Ti(OiPr)4", "note": "In enthalpy the saddle lies below the separate products, so parting those takes more than this barrier.", "ωB97M-V": 31.6, "PBE0-D3(BJ)": 19.8, "r²SCAN-D4": 14.9, "ωB97M(2)": 27.3}, {"member": "Zr(OiPr)4", "note": "In enthalpy the saddle lies below the separate products, so parting those takes more than this barrier.", "ωB97M-V": 9.2, "PBE0-D3(BJ)": -2.7, "r²SCAN-D4": -6.2, "ωB97M(2)": 9.1}, {"member": "Hf(OiPr)4", "note": "In enthalpy the saddle lies below the separate products, so parting those takes more than this barrier.", "ωB97M-V": 8.0, "PBE0-D3(BJ)": -2.5, "r²SCAN-D4": -5.1, "ωB97M(2)": 7.8}, {"member": "Si(OiPr)4", "ωB97M-V": 120.9, "PBE0-D3(BJ)": 109.0, "r²SCAN-D4": 112.7, "ωB97M(2)": 126.1}, {"member": "Ge(OiPr)4", "ωB97M-V": 70.8, "PBE0-D3(BJ)": 55.0, "r²SCAN-D4": 52.8, "ωB97M(2)": 73.5}, {"member": "Sn(OiPr)4", "ωB97M-V": 9.2, "PBE0-D3(BJ)": -7.3, "r²SCAN-D4": -12.5, "ωB97M(2)": 5.7}], "agreement": {"margin": 4.0, "all methods": {"on_each_member's_sign": {"agree": 3, "disagree": 3}, "on_each_pair's_order": {"agree": 12, "disagree": 0, "too_close_to_tell": 3}}, "PBE0-D3(BJ) against ωB97M-V": {"on_each_member's_sign": {"agree": 3, "disagree": 1, "too_close_to_tell": 2}, "on_each_pair's_order": {"agree": 12, "disagree": 0, "too_close_to_tell": 3}, "mean_difference": -13.1, "mean_absolute_difference_as_percent_of_the_mean_size": 31.4, "mean_absolute_difference_in_changes_between_members_as_percent_of_their_mean_size": 5.4}, "r²SCAN-D4 against ωB97M-V": {"on_each_member's_sign": {"agree": 3, "disagree": 3}, "on_each_pair's_order": {"agree": 12, "disagree": 0, "too_close_to_tell": 3}, "mean_difference": -15.5, "mean_absolute_difference_as_percent_of_the_mean_size": 37.3, "mean_absolute_difference_in_changes_between_members_as_percent_of_their_mean_size": 10.8}, "ωB97M(2) against ωB97M-V": {"on_each_member's_sign": {"agree": 6, "disagree": 0}, "on_each_pair's_order": {"agree": 12, "disagree": 0, "too_close_to_tell": 3}, "mean_difference": -0.0333, "mean_absolute_difference_as_percent_of_the_mean_size": 6.4, "mean_absolute_difference_in_changes_between_members_as_percent_of_their_mean_size": 8.6}}}]}